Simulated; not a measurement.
{"formula": "Zr2CoCuSn2", "space_group": "P3m1", "property": "Bader charges", "method": {"name": "r²SCAN, with Bader's analysis of the density", "program": "our DFT code", "known_error": "In our tests on over 100 crystals, our DFT code's and VASP's mean charges of an element differed by 0.01 e in the median, and by about 0.3 e at most, in perchlorates, where our DFT code's match a calculation with all the electrons."}, "notes": ["A Bader charge is not an oxidation state: in a salt it's usually smaller, and in an alloy it also counts how the atoms share the space.", "Our own script averages the atoms' charges, and gives any maximum of the density on a bond between two like atoms of a non-metal or metalloid to those atoms.", "Electrons between the atoms, as in an electride, count as an atom's unless the density has a maximum there.", "The values leave out spin–orbit coupling."], "caution": "The crystal's structure or ground state is in some doubt; see the notes after the results.", "structure": {"cell": {"a": 4.346, "c": 6.851}, "sites": [["Zr", "1a", 0, 0, 0], ["Zr", "1a", 0, 0, 0.481], ["Co", "1b", "1/3", "2/3", 0.1387], ["Cu", "1c", "2/3", "1/3", 0.6469], ["Sn", "1b", "1/3", "2/3", 0.7521], ["Sn", "1c", "2/3", "1/3", 0.2431]], "relaxed_in": "r²SCAN", "starting_structure": "a calculated one from the Materials Project"}, "values": {"mean_charges_e": {"Zr": 1.44, "Co": -0.87, "Cu": -0.68, "Sn": -0.67}, "mean_basin_volumes_Å3": {"Zr": 15.4, "Co": 16.8, "Cu": 16.5, "Sn": 24.0}}, "ground_state": {"method": "r²SCAN", "program": "our DFT code", "energy_above_hull_meV_per_atom": 0, "magnetic_order": "antiferromagnetic"}, "notes_on_the_results": {"notes": ["The remaining notes are on the crystal's structure and ground state.", "Only some starts reach its moments, and DFT often gives such a metal moments that the real one lacks, so this one's may not be real.", "A further run with spin–orbit coupling ended with markedly other moments than the ground state's, which may or may not be the coupling's doing."]}, "run_times": {"this_property": ["Our DFT code, r²SCAN single point with Bader charges (12 atoms, 486 k-points, spin-polarised): 2.6 min on 16 vCPUs (AMD EPYC)."]}}